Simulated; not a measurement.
{"formula": "ZnS", "space_group": "P6_3mc", "property": "point defect", "of": {"defect": "S on Zn's site"}, "method": {"name": "r²SCAN supercell at one k-point, searched from several starting structures in PBEsol, corrected for its size, and set against HSE06's band edges, with the energies of the states that are stable or nearly so from a larger supercell of 96 atoms", "program": "VASP 6.6.1, with our DFT code for the band edges and the permittivity, and pydefect 0.10.1 for the correction", "known_error": "This sort of defect wasn't checked systematically, but donors' levels deeper than 0.1 eV were 0.4 eV from measured ones on average, and anion vacancies' 0.6 eV; formation energies were 0.5 eV off for Schottky and Frenkel pairs, nearly all in halides, and a like calculation of neutral oxygen vacancies was 0.8 eV off; those tests had no larger supercell."}, "notes": ["Charges from +4 to −2 were calculated, in a supercell of 48 atoms whose images lie 9.8 Å apart. There, at one mean-value k-point, away from Γ, VASP relaxed 30 defect structures with PBEsol, and then, with r²SCAN, the best at each charge that the defect held. A relaxation stops, often at its first step in the second functional, once it is predicted to gain under 4 meV more in the first or 8 meV in the second, and that gain is counted. One that runs out of steps may have up to 50 meV left. The size correction (after Kumagai and Oba) uses a static permittivity of 8.2 to 8.8 by axis.", "The remaining notes are on the crystal's structure and ground state.", "The gap in r²SCAN is typically 20 to 30% too narrow, by our tests."], "caution": "Some of these results are doubtful; see the notes after them.", "values": {"host_band_gap_eV": 3.44, "stable_charges": [2, 1, 0, -1, -2], "transition_levels": [{"charges": "+2/+1", "above_valence_band_eV": 0.21, "below_conduction_band_eV": 3.22}, {"charges": "+1/0", "above_valence_band_eV": 0.65, "below_conduction_band_eV": 2.79}, {"charges": "0/-1", "above_valence_band_eV": 1.95, "below_conduction_band_eV": 1.48}, {"charges": "-1/-2", "above_valence_band_eV": 2.16, "below_conduction_band_eV": 1.27}], "formation_energy_with_fermi_level_at_valence_band_top_eV": {"+3": 1.92, "+2": 1.54, "+1": 1.75, "0": 2.4, "-1": 4.35, "-2": 6.51}, "formation_energy_with_fermi_level_in_mid_gap_eV": 2.4, "growth_for_these_energies": {"favours_the_defect": "most", "chemical_potentials_from_elements_at_0_K_eV": {"S": 0.0, "Zn": -1.96}, "in_equilibrium_with": ["elemental S"]}, "opposite_growth": {"chemical_potentials_from_elements_at_0_K_eV": {"S": -1.96, "Zn": 0.0}, "in_equilibrium_with": ["elemental Zn"], "adds_to_formation_energy_eV": 3.92}, "unpaired_electrons": {"+2": 0, "+1": 1, "0": 0, "-1": 1, "-2": 0}, "capture_of_a_carrier": {"charge_before": -1, "captures": "hole", "zero_phonon_line_eV": 1.95, "relaxation_energy_eV": 0.82, "mean_phonon_energy_meV": 20, "huang_rhys_factor": 40.2, "classical_barrier_to_nonradiative_capture_eV": 0.39, "emission_peak_if_radiative_eV": 1.13, "emission_width_at_300_K_eV": 0.5}}, "structure": {"cell": {"a": 3.806, "c": 6.245}, "sites": [["Zn", "2b", "1/3", "2/3", 0], ["S", "2b", "1/3", "2/3", 0.3743]], "relaxed_in": "r²SCAN", "starting_structure": "a measured one from the Crystallography Open Database"}, "ground_state": {"method": "r²SCAN", "program": "our DFT code", "energy_above_hull_meV_per_atom": 0, "magnetic_order": "none"}, "notes_on_the_results": {"notes": ["Aligned by the mean electrostatic potential, HSE06's valence-band top lies 0.46 eV below r²SCAN's, and its conduction-band bottom 0.20 eV above r²SCAN's, whose gap is 2.78 eV with the supercell's settings. Unless it is said below, a deep level stays put while those edges move, so its depth changes by that edge's shift.", "With r²SCAN, VASP also relaxed the states that are stable or nearly so in a larger supercell, of 96 atoms whose images lie 12.5 Å apart, and corrected them likewise. That changed their energies by +0.06 eV at +2, +0.01 eV at +1, −0.01 eV at 0, +0.02 eV at −1 and +0.04 eV at −2. The results include those changes, while the structures, the relaxation that follows a capture and any other state's energy are the first cell's. Counting from the valence-band top, the first cell alone gave (+2/+1) at 0.26 eV; (+1/0) at 0.66 eV; (0/−1) at 1.93 eV; (−1/−2) at 2.14 eV.", "At a charge of +2, it has 3 S at 2.14 to 2.44 Å, where Zn had 4 S at 2.33 Å (of which 1 S is now 2.69 Å away). At a charge of +1, with one unpaired electron and 75% of the atoms' spin on two S, it has 3 S at 2.33 Å, where Zn had 4 S at 2.33 Å (of which 1 S is now 2.89 Å away), and lies 0.5 Å off the site. At a charge of 0, it has 3 S at 2.29 to 2.35 Å, where Zn had 4 S at 2.33 Å (of which 1 S is now 3.18 Å away), and lies 0.8 Å off the site. At a charge of −1, with one unpaired electron and 56% of the atoms' spin on one S, it has 1 S at 2.08 Å, where Zn had 4 S at 2.33 Å (of which 3 S are now 2.64 to 3.25 Å away), and lies 1.0 Å off the site. At a charge of −2, it has 1 S at 2.09 Å and 1 Zn at 2.28 Å, where Zn had 4 S at 2.33 Å (of which 3 S are now 2.74 to 3.36 Å away), and lies 1.5 Å off the site, and one S atom has moved 0.9 Å away from the defect's site.", "At a charge of −1 the defect can capture a hole from the valence-band top, which frees 1.95 eV. The atoms then move, by 5.3 amu^½ Å in mass-weighted distance, and give 0.82 eV to phonons, so the emission peaks at 1.13 eV. Of that relaxation, 0.12 eV is the correction for the cell's size, mostly for the ions' polarisation beyond it. The motion and its forces are only those within the cell. By the forces that set off that motion, the phonons' mean energy is 20 meV, and so the Huang–Rhys factor is 40. That makes the band 0.30 eV wide at half its height in the cold, and 0.50 eV at 300 K. The two states' parabolas cross 0.39 eV up, which is the classical barrier to capture without light. Any error in HSE06's gap passes into these energies. Stiff modes rule the phonons' mean energy, so the Huang–Rhys factor is a lower bound. In our tests in GaN, this method's emission peaks were 0.15 to 0.9 eV too low.", "That near the valence-band top, and at so high a charge, (+2/+1) may not lie in the gap at all, given the error of the correction for the cell's size.", "With the Fermi level less than 0.18 eV below the conduction-band bottom its energy is below zero, so it would form until it had pushed the Fermi level back.", "At a charge of +3, where it isn't stable, the last carriers may be the band's own, which only so small a cell holds near the defect. The size correction reaches 2.1 eV in the first supercell, so the energy at a charge of +3 is less sure. The level (+2/+1) lies inside r²SCAN's own valence band, and would leave the gap if it moved with that edge to HSE06's. The charge −1 is stable by only 0.11 eV, which is within this method's error, so it may not be stable at all. Only the nearest neighbours are listed, so longer bonds may be left out. HSE06 often makes so wide a gap too narrow, by a few tenths of an eV or, in the widest, by over 2 eV, so levels may lie further from one edge or both than is given, and one just inside the true gap may be missed. The edges' error also passes into the formation energies of charged states, and of those with a shallow or localised carrier.", "Another form of this crystal is 3 meV per atom lower, so this one may be unstable to a distortion that this supercell can't hold."]}, "run_times": {"this_property": ["Our DFT code, r²SCAN single point (4 atoms, 144 k-points): 4 s on 4 vCPUs (Intel Xeon 6975P-C).", "Our DFT code, HSE06 single point (4 atoms, 144 k-points): 5 s on 16 vCPUs (AMD EPYC).", "Our DFT code, r²SCAN single point with band energies (4 atoms, 320 k-points, bands at 4 k-points): 2 s on 4 vCPUs (AMD EPYC 9R45).", "Our DFT code, r²SCAN DFPT Γ-point phonons, permittivity and Born charges with their ground state (4 atoms, 245 k-points, further k-points of its own for the field's response): 39 s on 4 vCPUs (Intel Xeon Platinum 8488C).", "pydefect, finite-size charge corrections, 33 runs: 2 to 3 s each on 4 vCPUs (AMD EPYC), summing to 73 s.", "Its runs, timed or not, include those on the perfect crystal, and any on an element, but not those behind its hull of competing phases."]}}